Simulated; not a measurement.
{"formula": "TiW", "space_group": "Cmmm", "property": "orbital make-up of the electronic states", "method": {"name": "r²SCAN, with Löwdin's projections of the states", "program": "our DFT code", "known_error": "In our tests on 61 crystals, our DFT code and VASP agreed within 0.05 eV on a centre and 1 point on a share nine times in ten, but another choice of orbitals often changes a share by 10 to 60% of itself, and typically moves a centre by 0.1 eV, or by 0.3 for an early metal's d and 0.7 for a metal's p."}, "notes": ["Our DFT code projects the states on free atoms' orbitals, made orthogonal by Löwdin's method, and our own script averages over energy, so counts and shares are approximate.", "A shell's centre is the mean energy of the middle 80% of its filled states, over all its element's atoms, and its marks are the means around their 10% and 90% points. Its count includes its share of the bonds, so a formally empty shell has one too.", "Energies are from the Fermi level, and states are counted down to −17 eV. A shell may have gaps between its marks, so its centre is a mean and needn't be a level. Weight in a distant band can pull a mark far out, and the centre too.", "Densities of states are of both spins, and are converged to about 5%, except beside narrow peaks and in dips. Those at the Fermi level are averaged over about 0.1 eV, so beside a steep edge they take in its tail.", "The rest of the states lies in shells that aren't named, such as most elements' outer s, or in no orbital, as between the atoms. Most metals' empty p shells aren't projected on, so their neighbours' counts and shares take in part of that weight.", "These states are calculated without spin–orbit coupling, which would split W 5d."], "caution": "The crystal's structure or ground state is in some doubt; see the notes after the results.", "values": {"filled_shells": {"Ti 3d": {"electrons_per_atom": 2.9, "centre_eV": -1.46, "lower_mark_eV": -3.5, "upper_mark_eV": -0.2}, "W 5d": {"electrons_per_atom": 5.1, "centre_eV": -2.05, "lower_mark_eV": -3.7, "upper_mark_eV": -0.6}}, "states_at_the_fermi_level_per_eV_per_atom": 1.05, "mean_states_per_eV_per_atom_in_ranges_from_the_fermi_level": {"−1.5 to 0 eV": 1.27, "−0.3 to 0 eV": 1.29, "0 to 0.3 eV": 0.91, "0 to 1.5 eV": 0.66}, "shares_at_the_fermi_level_percent": {"Ti 3d": 55, "W 5d": 28, "the rest": 17}, "states_at_the_fermi_level_per_eV_per_atom_of_its_element": {"Ti 3d": 1.15, "W 5d": 0.6}}, "structure": {"cell": {"a": 4.454, "b": 15.877, "c": 4.537}, "sites": [["Ti", "2a", 0, 0, 0], ["Ti", "4i", 0, 0.1981, 0], ["Ti", "4j", 0, 0.0975, 0.5], ["W", "2c", 0.5, 0, 0.5], ["W", "4i", 0, 0.3987, 0], ["W", "4j", 0, 0.2981, 0.5]], "relaxed_in": "r²SCAN", "starting_structure": "a calculated one from the Open Quantum Materials Database"}, "ground_state": {"method": "r²SCAN", "program": "our DFT code", "energy_above_hull_meV_per_atom": 44, "magnetic_order": "antiferromagnetic"}, "notes_on_the_results": {"notes": ["Within 1.5 eV of the Fermi level the density of states, per eV and atom and averaged over about 0.1 eV, is highest (1.40) at −0.25 eV. It stays above half of that from −2.08 to +0.72 eV. Within 1.5 eV of the Fermi level it is lowest (0.35) at +1.25 eV.", "The remaining notes are on the crystal's structure and ground state.", "Only some starts reach its moments, and DFT often gives such a metal moments that the real one lacks, so this one's may not be real."]}, "run_times": {"this_property": ["Our DFT code, r²SCAN single point with density of states (20 atoms, 256 k-points, 1,800-point k-mesh for the density of states, spin-polarised): 5.9 min on 16 vCPUs (AMD EPYC)."]}}